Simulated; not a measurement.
{"formula": "AgCu2PdCl8", "space_group": "P2/m", "property": "magnetic ground state among collinear orders", "method": {"name": "r²SCAN+U+rVV10 (U = 3 eV on Cu)", "program": "dft", "known_error": "It can choose the wrong order, or give one to a crystal that really has none, and on three antiferromagnets of divalent Cu in our tests, r²SCAN with a U made the strongest coupling 1.3 to 1.9 times the measured one. Its competing phases and elements may have used any of our builds. Put on one zero, their energies agreed within 0.13 meV per atom in nine of ten, but about one magnetic run in fifty ended in another state."}, "notes": ["The moments are spins alone, and a site's is that within a sphere whose radius is about 0.4 of its atom's shortest bond.", "A label such as Cl2 counts that element's sites, in the structure's order.", "Where Cu is beyond divalent, the gap and the moments can be false: r²SCAN with a U gave both to LaCuO₃, whose films are paramagnetic metals (Wang et al., arXiv:2504.07369, 2025)."], "caution": "Some of these results are doubtful; see the notes after them.", "structure": {"cell": {"a": 5.928, "b": 6.76, "c": 6.785, "beta": 88.96}, "sites": [["Ag", "1a", 0, 0, 0], ["Cu", "2l", 0.5, 0.2516, 0.5], ["Pd", "1b", 0, 0.5, 0], ["Cl", "2m", 0.2842, 0, 0.3746], ["Cl", "2n", 0.2828, 0.5, 0.3776], ["Cl", "4o", 0.2404, 0.2628, 0.8688]], "relaxed_in": "r²SCAN+U+rVV10 (U = 3 eV on Cu)", "starting_structure": "a calculated one from the Alexandria database"}, "values": {"magnetic_order": "antiferromagnetic", "kind_of_order_is_decided_in_this_method": false, "net_moment_μB_per_formula_unit": 0.0, "site_moments_μB": {"Ag": [0.34, -0.34], "Cu": [0.55, -0.55], "Pd": [0.05, -0.05], "Cl2": [0.18, -0.18], "Cl3": [0.1, -0.1]}, "list_of_orders": [{"order": "parallel spins", "energy_meV_per_magnetic_atom": 0}, {"order": "the ground state's order (spins opposed in none of the Cu–Cu pairs at 3.41 Å, all at 3.43 Å, half of the Ag–Cu pairs at 4.77 Å and none of the Ag–Ag pairs at 5.88 Å)", "energy_meV_per_magnetic_atom": 0.8}, {"order": "spins opposed in none of the Cu–Cu pairs at 3.41 Å, all at 3.43 Å, half of the Ag–Cu pairs at 4.77 Å and all of the Ag–Ag pairs at 5.88 Å", "energy_meV_per_magnetic_atom": 1.0}, {"order": "spins opposed in all of the Cu–Cu pairs at 3.41 Å, none at 3.43 Å, none of the Ag–Cu pairs at 4.77 Å and all of the Ag–Ag pairs at 5.88 Å", "energy_meV_per_magnetic_atom": 7.1}]}, "ground_state": {"method": "r²SCAN+U+rVV10", "program": "dft", "energy_above_hull_meV_per_atom": 48}, "notes_on_the_results": {"notes": ["By their coarse meshes of k-points, the list's energies can be several meV off.", "The crystal's relaxation moved far from the starting structure.", "The magnetic order is undecided, since the lowest states are too close to rank with confidence. One of them has a net moment of 1.3 μB per formula unit, and the values are for another. Spins are parallel out to 3.36 Å, and opposed in all of the Cu–Cu pairs at 3.40 Å and in half of the Ag–Cu pairs at 4.78 Å. The spins form (010) layers 1.7 to 3.4 Å apart, three up and three down.", "This is the lowest state found from 19 collinear starts. The list's distances and energies, per Ag or Cu atom, are from rougher runs with fewer k-points, on the structure relaxed from parallel spins. With the two compared states relaxed and with the full k-points, this state lies 7.7 meV per Ag or Cu atom below parallel spins. The list leaves out further states, from +1.9 up.", "The electrons with a U may settle in several states, and this is the lowest that a search found in this cell.", "The crystal has moments on Ag, which has no U, and in our tests on such compounds so narrow a gap in r²SCAN+U+rVV10 was typically a seventh of HSE06's."]}}